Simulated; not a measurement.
{"formula": "Ti6O", "space_group": "Cmmm", "property": "electric field gradients and quadrupole couplings", "method": {"name": "r²SCAN", "program": "dft", "known_error": "In our tests on 74 crystals, 83 quadrupole couplings of various elements lay typically 10% from the measured ones, and within 25% four times in five, though small ones can be far off."}, "notes": ["The gradients are for atoms at rest. Vzz is the tensor's principal value of largest size. A coupling is the size of eQVzz/h, for the isotope's tabulated quadrupole moment Q (Stone, IAEA, INDC(NDS)-0833, 2021). A site's number counts its element's sites in the structure's order."], "caution": "Some of these results are doubtful; see the notes after them.", "structure": {"cell": {"a": 4.456, "b": 8.171, "c": 5.747}, "sites": [["Ti", "2a", 0, 0, 0], ["Ti", "2d", 0, 0, 0.5], ["Ti", "8n", 0, 0.3256, 0.2534], ["O", "2b", 0.5, 0, 0]], "relaxed_in": "r²SCAN", "starting_structure": "a calculated one from the Open Quantum Materials Database"}, "values": {"sites": {"Ti1": {"Vzz_1e21_V_per_m2": 4.11, "asymmetry": 0.12, "Vzz_axis": "along a (towards a neighbouring O)", "isotope": "49Ti", "quadrupole_coupling_size_MHz": 24.6, "highest_NQR_line_MHz": 5.26}, "Ti2": {"Vzz_1e21_V_per_m2": 2.11, "asymmetry": 0.36, "Vzz_axis": "along a", "isotope": "49Ti", "quadrupole_coupling_size_MHz": 12.6, "highest_NQR_line_MHz": 2.66}, "Ti3": {"Vzz_1e21_V_per_m2": -3.6, "asymmetry": 0.94, "Vzz_axis": "towards a neighbouring O", "isotope": "49Ti", "quadrupole_coupling_size_MHz": 21.5, "highest_NQR_line_MHz": 4.17}, "O": {"Vzz_1e21_V_per_m2": 1.46, "asymmetry": 0.2, "isotope": "17O", "quadrupole_coupling_size_MHz": 0.905, "highest_NQR_line_MHz": 0.269}}}, "ground_state": {"method": "r²SCAN", "program": "dft", "energy_above_hull_meV_per_atom": 22, "magnetic_order": "none"}, "notes_on_the_results": {"notes": ["At O, a coarser mesh of k-points may change the gradient by up to a quarter, or by 0.04 × 10²¹ V/m² where it is small.", "Where the asymmetry is near 1, Vzz's sign and axis say little.", "The remaining notes are on the crystal's structure and ground state.", "The crystal lies 22 meV per atom above another structure of this formula, a measured one (COD 1529015) in space group P-31c."]}, "run_times": {"this_property": ["r²SCAN single point with electric field gradients, 2 runs (7 atoms): 10 s (1,944 k-points) and 17 s (3,888 k-points) on 16 vCPUs (AMD EPYC)."]}}